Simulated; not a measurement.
{"formula": "NaNiUSe3", "space_group": "Cmcm", "property": "magnetic ground state among collinear orders", "method": {"name": "r²SCAN", "program": "dft", "known_error": "On compounds of Ce, Yb and the actinides in our tests, it told rightly whether a magnet has a net moment or is an antiferromagnet in 29 of 41, and gave moments to 30 of 43 that have no magnetic order. Its competing phases and elements may have used any of our builds. Put on one zero, their energies agreed within 0.13 meV per atom in nine of ten, but about one magnetic run in fifty ended in another state."}, "notes": ["The moments are spins alone, and a site's is that within a sphere whose radius is about 0.4 of its atom's shortest bond.", "A label such as Se1 counts that element's sites, in the structure's order.", "The values with spin–orbit coupling rest on a further run, with no atom moved and the spins started along c. All the others leave it out. A small change in an actinide's spin doesn't show that the coupling matters little.", "The polarisation is averaged over about 0.1 eV.", "A partly filled 5f shell has several states in r²SCAN, and a calculation can end in one that is up to 0.1 eV per atom above the lowest, with another gap and another ranking of the magnetic orders.", "The moments on uranium are the spins alone, without the orbital moment, which opposes the spin and is usually as large or larger. The real moments on uranium, and their order, may be quite different, or they may vanish.", "Without a U, r²SCAN can turn an insulating sulfide or selenide with moments into a metal, as r²SCAN did GaV₄S₈ in our tests, though most such metals had no gap in HSE06 either.", "r²SCAN can give a metal moments that are too large, or that the real one lacks, and can choose the wrong order."], "caution": "Some of these results are doubtful; see the notes after them.", "values": {"magnetic_order": "ferrimagnetic", "kind_of_order_is_decided_in_this_method": false, "net_moment_μB_per_formula_unit": 1.0, "magnetisation_T": 0.082, "site_moments_μB": {"Ni": -0.84, "U": 1.98, "Se1": -0.11, "Se2": -0.08}, "spin_polarisation_at_fermi_level_percent": 100, "whole_band_gap_of_the_insulating_spin_eV": 1.56, "with_spin_orbit": {"sizes_of_spin_moments_μB": {"Ni": 0.8, "U": 1.81}, "net_spin_moment_μB_per_formula_unit": 0.91}, "without_it_on_the_same_k_points": {"sizes_of_spin_moments_μB": {"Ni": 0.84, "U": 1.98}, "net_spin_moment_μB_per_formula_unit": 1.0}, "list_of_orders": [{"order": "spins opposed in all of the Ni–U pairs at 3.34 Å, none of the U–U pairs at 3.97 Å, none at 5.31 Å, none of the Ni–Ni pairs at 5.36 Å and none of the Ni–U pairs at 6.93 Å", "energy_meV_per_magnetic_atom": -0.2}, {"order": "the ground state's order (spins opposed in all of the Ni–U pairs at 3.34 Å, none of the U–U pairs at 3.97 Å, none at 5.31 Å, none of the Ni–Ni pairs at 5.36 Å and all of the Ni–U pairs at 6.93 Å)", "energy_meV_per_magnetic_atom": 0}, {"order": "spins opposed in half of the Ni–U pairs at 3.34 Å, none of the U–U pairs at 3.97 Å, all at 5.31 Å, none of the Ni–Ni pairs at 5.36 Å and half of the Ni–U pairs at 6.93 Å (0.7 μB on Ni)", "energy_meV_per_magnetic_atom": 26}]}, "structure": {"cell": {"a": 3.974, "b": 13.5, "c": 10.624}, "sites": [["Na", "4c", 0, 0.2465, 0.25], ["Ni", "4c", 0, 0.5258, 0.25], ["U", "4a", 0, 0, 0], ["Se", "4c", 0, 0.9247, 0.25], ["Se", "8f", 0, 0.3632, 0.5749]], "relaxed_in": "r²SCAN", "starting_structure": "a calculated one from the Open Quantum Materials Database"}, "ground_state": {"method": "r²SCAN", "program": "dft", "energy_above_hull_meV_per_atom": 27}, "notes_on_the_results": {"notes": ["By their coarse meshes of k-points, the list's energies can be several meV off.", "The magnetic order is undecided, since the lowest states are too close to rank with confidence. One of them has opposed spins and no net moment, and the values are for another. Spins are opposed in all of the Ni–U pairs at 3.34 Å and in none of the Ni–Ni pairs at 3.97 Å.", "No state is clearly lower than this one, of those found from 14 collinear starts. The list's distances and energies, per Ni or U atom, are from rougher runs with fewer k-points, on the structure relaxed from parallel spins. With the two compared states relaxed and with the full k-points, the lowest of them lies 0.1 meV per Ni or U atom below this state, which is too little to count. Some spins of a parallel start turned over by themselves, so there is no relaxed parallel state to compare with. The list leaves out further states, from +40 up.", "It is a half-metal, with its gap in the minority spin. r²SCAN puts the filled 5f levels of uranium too high and the empty ones too low, which can close a gap, and then makes its magnetic order and spin polarisation unreliable."]}}